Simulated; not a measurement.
{"formula": "Ti3Ta", "space_group": "Imm2", "property": "orbital make-up of the electronic states", "method": {"name": "r²SCAN, with Löwdin's projections of the states", "program": "our DFT code", "known_error": "In our tests on 61 crystals, our DFT code and VASP agreed within 0.05 eV on a centre and 1 point on a share nine times in ten, but another choice of orbitals often changes a share by 10 to 60% of itself, and typically moves a centre by 0.1 eV, or by 0.3 for an early metal's d and 0.7 for a metal's p."}, "notes": ["Our DFT code projects the states on free atoms' orbitals, made orthogonal by Löwdin's method, and our own script averages over energy, so counts and shares are approximate.", "A shell's centre is the mean energy of the middle 80% of its filled states, over all its element's atoms, and its marks are the means around their 10% and 90% points. Its count includes its share of the bonds, so a formally empty shell has one too.", "Energies are from the Fermi level, and states are counted down to −17 eV. A shell may have gaps between its marks, so its centre is a mean and needn't be a level. Weight in a distant band can pull a mark far out, and the centre too.", "Densities of states are of both spins, and are converged to about 5%, except beside narrow peaks and in dips. Those at the Fermi level are averaged over about 0.1 eV, so beside a steep edge they take in its tail.", "The rest of the states lies in shells that aren't named, such as most elements' outer s, or in no orbital, as between the atoms. Most metals' empty p shells aren't projected on, so their neighbours' counts and shares take in part of that weight.", "These states are calculated without spin–orbit coupling, which would split Ta 5d."], "caution": "The crystal's structure or ground state is in some doubt; see the notes after the results.", "values": {"filled_shells": {"Ti 3d": {"electrons_per_atom": 2.9, "centre_eV": -1.33, "lower_mark_eV": -2.8, "upper_mark_eV": -0.3}, "Ta 5d": {"electrons_per_atom": 4.2, "centre_eV": -1.78, "lower_mark_eV": -3.1, "upper_mark_eV": -0.4}}, "states_at_the_fermi_level_per_eV_per_atom": 1.05, "mean_states_per_eV_per_atom_in_ranges_from_the_fermi_level": {"−1.5 to 0 eV": 1.3, "−0.3 to 0 eV": 1.12, "0 to 0.3 eV": 1.07, "0 to 1.5 eV": 1.31}, "shares_at_the_fermi_level_percent": {"Ti 3d": 69, "Ta 5d": 18, "the rest": 13}, "states_at_the_fermi_level_per_eV_per_atom_of_its_element": {"Ti 3d": 0.97, "Ta 5d": 0.75}}, "structure": {"cell": {"a": 2.787, "b": 9.458, "c": 5.329}, "sites": [["Ti", "2a", 0, 0, 0], ["Ti", "4d", 0, 0.2499, 0.2754], ["Ta", "2b", 0, 0.5, 0.0085]], "relaxed_in": "r²SCAN", "starting_structure": "a calculated one from the Alexandria database"}, "ground_state": {"method": "r²SCAN", "program": "our DFT code", "energy_above_hull_meV_per_atom": 77, "magnetic_order": "antiferromagnetic", "kind_of_order_is_decided_in_this_method": false}, "notes_on_the_results": {"notes": ["Within 1.5 eV of the Fermi level the density of states, per eV and atom and averaged over about 0.1 eV, is highest (1.82) at the upper end of that range. Within 1.5 eV of the Fermi level it is lowest (1.04) at +0.05 eV.", "The remaining notes are on the crystal's structure and ground state.", "The magnetic order is undecided, since the lowest states are too close to rank with confidence. DFT often gives a metal weak moments that the real one lacks, so this one's may not be real."]}, "run_times": {"this_property": ["Our DFT code, r²SCAN single point with density of states (8 atoms, 364 k-points, 2,093-point k-mesh for the density of states, spin-polarised): 51 s on 16 vCPUs (AMD EPYC)."]}}